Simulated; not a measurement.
{"formula": "K2FePuO6", "space_group": "Fm-3m", "property": "relaxed structure and formation energy", "method": {"name": "r²SCAN+U (U = 2.5 eV on Fe)", "program": "dft", "known_error": "On oxides and halides with a U in our tests, it missed measured formation enthalpies by 0.03 eV per atom and volumes by 1% on average."}, "notes": ["A learned potential took the relaxation's first steps, and DFT finished it. No distortion of lower symmetry was looked for, except any that an order of spins or orbitals brings, so the crystal may be unstable against one.", "The values with spin–orbit coupling rest on a further run, with no atom moved and the spins started along c. All the others leave it out. With Pa to Cm we haven't tested the coupling's effect on the formation energy against measurement, and it can differ much between functionals and between programs.", "The hull is built from a list of measured and predicted phases of these elements, in the same method. Most of those were relaxed by a learned potential and then loosely by DFT, which in a few left the potential's cell as it was.", "The energies of the metals with a U, and of O₂, F₂ and Cl₂, each have a shift that is fitted to measured formation enthalpies.", "The density takes Pu's mass number as 244.", "The formation energy is relative to bcc K, Fe's fitted energy, distorted δ-Pu (not its usual form, antiferromagnetic in r²SCAN, unlike the real metal) and O₂'s fitted energy.", "Our list of phases has no other structure of this formula, so none was compared.", "A partly filled 5f shell has several states in r²SCAN, and a calculation can end in one that is up to 0.1 eV per atom above the lowest, with another gap and another ranking of the magnetic orders.", "The moments on plutonium are the spins alone, without the orbital moment, which opposes the spin and is usually as large or larger. The real moments on plutonium, and their order, may be quite different, or they may vanish.", "Plutonium has no stable isotope, so this crystal is radioactive.", "With spin–orbit coupling a gap in r²SCAN+U is usually too narrow, so it needn't be nearer the real one than the gap without.", "r²SCAN+U can choose the wrong magnetic order, or give one to a crystal that really has none."], "structure": {"cell": {"a": 8.066}, "sites": [["K", "8c", 0.25, 0.25, 0.25], ["Fe", "4a", 0, 0, 0], ["Pu", "4b", 0.5, 0.5, 0.5], ["O", "24e", 0.2505, 0, 0]], "relaxed_in": "r²SCAN+U (U = 2.5 eV on Fe)", "before_relaxation": {"source": "a calculated one from the Alexandria database", "space_group": "Fm-3m", "cell": {"a": 8.169}, "sites": [["K", "8c", 0.25, 0.25, 0.25], ["Fe", "4a", 0, 0, 0], ["Pu", "4b", 0.5, 0.5, 0.5], ["O", "24e", 0.2516, 0, 0]]}}, "values": {"formation_energy_eV_per_atom": -2.225, "energy_above_hull_meV_per_atom": 6, "band_gap_eV": 1.63, "gap_is_direct": false, "least_direct_gap_eV": 1.76, "density_g_per_cm3": 6.0, "volume_Å3_per_atom": 13.12, "magnetic_order": "ferromagnetic", "kind_of_order_is_decided_in_this_method": true, "net_moment_μB_per_formula_unit": 6.0, "formation_energy_with_spin_orbit_eV_per_atom": -2.285, "band_gap_with_spin_orbit_eV": 1.35, "dimensions_of_bonding": 3, "is_polar": false, "nearest_neighbours_Å": {"Pu–O": 2.01, "Fe–O": 2.02, "K–O": 2.85}, "neighbours": {"K": "12 O at 2.85 Å [KO₁₂ cuboctahedron]", "Fe": "6 O at 2.02 Å [FeO₆ octahedron]", "Pu": "6 O at 2.01 Å [PuO₆ octahedron]", "O": "1 Pu at 2.01 Å, 1 Fe at 2.02 Å and 4 K at 2.85 Å"}, "shortest_distances_of_other_pairs_Å": {"K–Fe": 3.49, "K–Pu": 3.49}, "lowest_mixture_of_other_formulas": [{"formula": "K2Pu2O7", "space_group": "P-1", "share_of_atoms": 0.55, "formation_energy_eV_per_atom": -2.734, "structure_is_by_analogy": true}, {"formula": "K2Fe4O7", "space_group": "P-31m", "share_of_atoms": 0.217, "formation_energy_eV_per_atom": -1.768, "structure_is_from": "the Materials Project"}, {"formula": "KFeO2", "space_group": "Pbca", "share_of_atoms": 0.133, "formation_energy_eV_per_atom": -1.802, "structure_is_from": "the Materials Project"}, {"formula": "KO2", "space_group": "Immm", "share_of_atoms": 0.1, "formation_energy_eV_per_atom": -1.043, "structure_is_by_analogy": true}], "energy_above_that_mixture_meV_per_atom": 6}, "notes_on_the_results": {"notes": ["Through its 6 O, Fe shares corners with 6 Pu. Through its 6 O, Pu shares corners with 6 Fe. That count leaves out K.", "Occupations of the d shells' natural orbitals, out of 1 for each spin, with U = 2.5 eV on Fe: Fe, majority 0.99 × 3, 0.97 × 2 and minority 0.27 × 2, 0.10 × 3.", "The band gap runs from the top of the valence bands at L in the majority spin to the bottom of the conduction bands at L in the other. The least direct gap within one spin lies at L. r²SCAN puts the filled 5f levels of plutonium too high and the empty ones too low, so the real gap may be much wider than r²SCAN's, as it was by 1.5 to 2 eV in our tests of three dioxides."]}, "run_times": {"relaxation_and_ground_state": ["The learned potential PET-OMat, first guess at the structure, which DFT may not use (10 atoms): 8 s on 4 vCPUs (AMD EPYC).", "r²SCAN+U single point, 12 runs: from 7 s (10 atoms, 4×4×4 k-mesh, spin-polarised, light settings) to 65 s (40 atoms, 16 k-points, spin-polarised, light settings) on 4 vCPUs (Intel Xeon), summing to 4.1 min.", "r²SCAN+U single point, 5 runs (spin-polarised): from 11 s (20 atoms, 32 k-points, light settings) to 40 s (40 atoms, 16 k-points, light settings) on 16 vCPUs (Intel Xeon), summing to 99 s.", "r²SCAN+U relaxation (10 atoms, 4×4×4 k-mesh, spin-polarised, 5 steps): 43 s on 4 vCPUs (Intel Xeon).", "r²SCAN+U relaxation (20 atoms, 36 k-points, spin-polarised, 9 steps): 1.7 min on 16 vCPUs (Intel Xeon).", "r²SCAN+U single point with band energies, 3 runs (10 atoms, spin-polarised): from 18 s (4×4×4 k-mesh, bands at 13 k-points) to 23 s (7×7×7 k-mesh, bands at 34 k-points) on 4 vCPUs (Intel Xeon), summing to 63 s.", "r²SCAN+U+SOC single point with band energies (10 atoms, 4×4×4 k-mesh, bands at 13 k-points): 78 s on 4 vCPUs (Intel Xeon).", "r²SCAN+U+SOC single point with band energies (10 atoms, 4×4×4 k-mesh, with a search for the band edges over many further k-points): 59 s on 16 vCPUs (Intel Xeon).", "Together these used 98 vCPU-minutes."]}}